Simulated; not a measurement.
{"formula": "AuIn2", "space_group": "Fm-3m", "property": "core-level shift in X-ray photoemission", "of": {"line": "Au 4f", "reference": "gold, in space group 225"}, "method": {"name": "r²SCAN without spin–orbit coupling, with a core electron lifted to the Fermi level on one atom in a supercell of 24 atoms, and the valence electrons relaxed (ΔSCF). Our own script subtracts the reference crystal's result", "program": "VASP 6.6.1", "known_error": "In our tests on 43 lines of metals it missed the measured shifts by 0.3 eV on average, and Pd's and Pt's in intermetallics were about 0.6 too high."}, "notes": ["A positive shift is a higher binding energy than the reference's. The initial-state part is from the level's depth in the ground state, and the screening part is positive where the hole is screened less well than in the reference. Satellites, vibrations and surfaces are left out.", "The level's depth is from the crystal's own cell, and the screening part from two runs of the supercell with the same settings, with the hole and without. There the hole's atom is a species of its own, and the others may have softer PAW files.", "The reference was calculated at its measured structure."], "structure": {"cell": {"a": 6.571}, "sites": [["Au", "4a", 0, 0, 0], ["In", "8c", 0.25, 0.25, 0.25]], "relaxed_in": "r²SCAN", "starting_structure": "a measured one from the Crystallography Open Database"}, "values": {"binding_energy_from_the_fermi_level_eV": 85.23, "binding_energy_shift_eV": 1.23, "initial_state_part_eV": 1.09, "screening_part_eV": 0.15, "counted_from": "the Fermi level", "reference_counted_from": "the Fermi level"}, "ground_state": {"method": "r²SCAN", "program": "our DFT code", "energy_above_hull_meV_per_atom": 0, "magnetic_order": "none"}, "run_times": {"this_property": ["VASP, r²SCAN ground state with its core levels, 2 runs: 14 s (1 atom, 23×23×23 k-mesh) and 40 s (3 atoms, 14×14×14 k-mesh) on 16 vCPUs (AMD EPYC).", "VASP, r²SCAN ΔSCF core-level binding energy from a ground state and a core-hole run, 2 runs (4×4×4 k-mesh): 2.1 min (27 atoms) and 2.4 min (24 atoms) on 16 vCPUs (AMD EPYC).", "Together these used 87 vCPU-minutes.", "Its runs, timed or not, include those on its reference."]}}